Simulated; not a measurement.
{"formula": "NbSe2", "space_group": "P6_3/mmc", "property": "a calculation that gave no result", "of": {"calculation": "the Raman spectrum"}, "method": {"name": "the Raman spectrum, for the crystal as relaxed in r²SCAN+rVV10", "program": "dft"}, "notes": ["The remaining notes are on the crystal's structure and ground state.", "r²SCAN+rVV10 can give a metal moments that are too large, or that the real one lacks, and can choose the wrong order."], "caution": "The crystal's structure or ground state is in some doubt; see the notes after the results.", "structure": {"cell": {"a": 3.481, "c": 25.187}, "sites": [["Nb", "2a", 0, 0, 0], ["Nb", "2b", 0, 0, 0.25], ["Se", "4f", "1/3", "2/3", 0.0655], ["Se", "4f", "1/3", "2/3", 0.6842]], "relaxed_in": "r²SCAN+rVV10", "starting_structure": "a calculated one from the Materials Project"}, "ground_state": {"method": "r²SCAN+rVV10", "program": "dft", "energy_above_hull_meV_per_atom": 21, "magnetic_order": "antiferromagnetic"}, "notes_on_the_results": {"notes": ["It was stopped before it finished.", "The remaining notes are on the crystal's structure and ground state.", "The crystal lies 21 meV per atom above another structure of this formula, a measured one (COD 1539310) in space group P6_3/mmc too but with its atoms arranged differently.", "In its magnetic order, a distortion shifts atoms by up to 0.01 Å, which is averaged out in the structure that is given."]}, "run_times": {"this_calculation": ["r²SCAN+rVV10 finite-difference Γ-point phonons with their ground state, with its SCF unconverged (48 atoms, 84 k-points, spin-polarised): 3.4 h on 16 vCPUs (AMD EPYC).", "r²SCAN+rVV10 finite-difference Γ-point phonons with their ground state, unfinished (48 atoms, 84 k-points, spin-polarised): 20 h on 16 vCPUs (AMD EPYC).", "Together these used 374 vCPU-hours."]}}